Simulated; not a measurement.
{"formula": "Na4SnS4", "space_group": "P-42_1c", "property": "spin–orbit splittings at the band edges", "method": {"name": "r²SCAN with spin–orbit coupling", "program": "dft", "known_error": "In our tests on 11 semiconductors with no atom heavier than tellurium, r²SCAN's split-off energies were typically 5% under the measured ones (in Carrier and Wei, arXiv:cond-mat/0403409), while its gaps are usually too narrow, and its spin splittings have had only one test against measurement (Sakano et al., arXiv:1205.3005)."}, "notes": ["The bands, and so the gap, were made self-consistent with spin–orbit coupling, with no atom moved.", "The remaining notes are on the crystal's structure and ground state.", "The gap in r²SCAN is typically 20 to 30% too narrow, by our tests."], "values": {"r²SCAN_gap_without_the_coupling_eV": 2.64, "r²SCAN_gap_with_the_coupling_eV": 2.64, "valence_top_at": "Γ", "conduction_bottom_at": "Γ", "valence_spin_splitting_meV": 0, "conduction_spin_splitting_meV": 0, "conduction_spin_splitting_coefficient_α_eV_Å": "under 0.05"}, "measured": ["Measured on Na4SnS4 (tetragonal, second modification): band gap 3.25 eV."], "structure": {"cell": {"a": 7.827, "c": 6.965}, "sites": [["Na", "8e", 0.0925, 0.303, 0.4702], ["Sn", "2a", 0, 0, 0], ["S", "8e", 0.0943, 0.7605, 0.8107]], "relaxed_in": "r²SCAN", "starting_structure": "a calculated one from the Materials Project"}, "ground_state": {"method": "r²SCAN", "program": "dft", "energy_above_hull_meV_per_atom": 0, "magnetic_order": "none"}, "notes_on_the_results": {"notes": ["Without the coupling, neither edge is a threefold level that lies clear of the other bands, so no split-off energy is given.", "Spins at the valence edge: the band's two branches lie within 1 meV of each other. At Γ the level is fourfold, or nearly, so no one linear coefficient describes it.", "Spins at the conduction edge: the band's two branches lie within 1 meV of each other. Near Γ they have no splitting that is linear in k, or one with a coefficient under 0.05 eV Å."]}, "run_times": {"this_property": ["r²SCAN+SOC single point with band energies (18 atoms, 24 k-points, with a search for the band edges over many further k-points): 67 s on 16 vCPUs (AMD EPYC)."]}}